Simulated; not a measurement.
{"defect": "W in place of Hf", "place": "5.7 Å into the amorphous HfO₂ from interface 1, monolayer WS₂ under amorphous HfO₂", "stack": "amorphous HfO₂ on monolayer WS₂", "series": ["W on the Hf site of amorphous HfO₂ in a stack of amorphous HfO₂ on monolayer WS₂, by its depth at interface 1, monolayer WS₂ under amorphous HfO₂"], "model": "The clean cell has 198 atoms and is 12.7 × 11.0 Å in the plane. It repeats 6 Å of monolayer WS₂ and 13 Å of amorphous HfO₂, with no vacuum. The periodic stack alternates unstrained monolayer WS₂ with amorphous HfO₂, whose outermost O atoms are 11 Å apart, across van der Waals gaps. One S atom has a weak bond of 2.9 Å to an exposed Hf. The oxide's faces have 2.9 hydroxyl groups per nm². The oxide was melted and quenched alone, between flat walls, on the learned potential NEP89, and then annealed on the learned potential PET-MAD, while a restraint kept the film from polarising along the normal. This one was chosen from 8 that r²SCAN+rVV10 relaxed, by their energies, gaps, built-in fields and odd coordinations. It was made with Mo, of which W then replaced all. r²SCAN+rVV10 aged it by keeping whichever of 294 local disturbances lowered it without ordering the glass further, and relaxed its atoms and its period. It is one model of many possible local structures.", "method": "Plane-wave PAW DFT in our DFT code, with waves that fade out about a cutoff of 510 eV and end at 561, the one k-point (¼, ¼, ¼) and 0.01 eV of Gaussian smearing. The meta-GGA r²SCAN and the screened hybrid HSE06 each relaxed all the atoms, at a fixed lattice. In this stack r²SCAN has rVV10 and HSE06 has D3(BJ), and the others have no dispersion. In the model that corrects for periodic images, the sheet has its bulk crystal's permittivities over one layer's spacing, and a further 0.6 Å of vacuum, with smoothed edges, parts it from the insulator on each side. That width was fitted to the far atoms' potentials in 58 charged states of such stacks with glasses, and in five with h-BN. The learned potential PET-MAD, which knows no charge, relaxed 42 starts near this site and proposed 8 forms. Rough neutral single points, and then the relaxed states' orbitals, suggested which charges could be stable with the Fermi level between about -1.3 and 3.7 eV on HSE06's scale below. No charge past ±4 was tried, nor past ±2 in a cell that differs from the clean one only by an O atom or an added H. r²SCAN relaxed the likeliest forms, and some that were built by rule, with the charge +2, +1, 0 or −1. In each charge that it held, it also relaxed any new form among the lowest two that another learned potential found from those forms and 32 or more distortions. That search had two rounds, whose starts and forms are counted together, repeats included. The second had more and other distortions, and handed up to twice as many forms to r²SCAN. HSE06 relaxed the lowest of them and further starts, with the charge +2, +1, 0 or −1. Each charge's lowest state was then solved again, in every functional, with a free spin and a search for lower electronic states. A charge counts only if it stays at the defect. Its periodic images are removed by this study's own solution of Komsa and Pasquarello's model, with a Gaussian charge and a fitted dipole between layers of calculated permittivity, lined up at the far atoms. As a check, HSE06 relaxed each state again in a cell of twice the area, without that search. A layer's band edges are calculated apart, in the same functional on a k-mesh, and lined up by the potential at its inner atoms. They are the bulk material's, and lack a thin layer's confinement, though a monolayer's are those of the lone sheet. A crystal's have r²SCAN's shift from spin–orbit coupling, which nothing else has, and a glass's lie in the tails of its bands. No energy has vibrations or temperature.", "known_errors": "Against 10 measured levels of dangling bonds at Si and SiC under SiO₂, HSE06 was 0.58 eV off on average (28% of the gap). That failed our check, as it did no better between like cases than predicting no change. On Si its +1/0 levels were on average 0.31 eV too low (28%), and its 0/−1 levels 0.13 eV too high (12%). On SiC those of a C adatom over a second-layer C, which may not be the measured centre, were 2.01 eV too high (62%). Against 46 measured levels of main-group defects in bulk crystals, placed in the middle of such stacks' channels, HSE06 gave a value for 43, and was 0.13 eV off on average (7% of the gap). That missed our marks, but beat predicting no change between like cases. Against 24 measured levels of transition metals placed likewise, HSE06 was 0.18 eV off on average (13% of the gap). That passed our check. Against 9 measured levels in insulators, which are less surely assigned, HSE06 gave a value for 7, and was 0.54 eV off on average (8% of the insulator's calculated gap), mostly too low. That missed our marks, but beat predicting no change between like cases. Against 36 measured valence offsets at insulators, HSE06 was 0.73 eV off on average (36% of their size), mostly too low. That missed our marks, but beat predicting no change between like cases. HSE06's isotropic hyperfine couplings were a median of 22% from 9 measured ones. That missed our marks, but beat predicting no change between like cases. A 4×4 k-mesh moved r²SCAN's formation energies of seven defects by up to 0.03 eV (about 1%) in a stack on Si that is 12 Å wide, and a Si vacancy's by 0.18 eV (about 5%) in one of 11 Å. The search for forms had one round unless the method says two, and it can miss a lower one, above all in a glass. After one round, a harder search put some charge over 0.1 eV lower in r²SCAN in 18 of 70 random defects, by 0.55 eV on average (19% of those formation energies) and up to 1.3. After two, a third round did so in 8 of 50 others, by 0.47 eV on average (23% of those formation energies) and up to 1.0. A state with fewer than two unpaired electrons had our DFT code's light search for lower electronic states, and its standard one lowered none of 180 such states. In 139 defects, VASP's r²SCAN levels on the same structures differed by 0.02 eV on average (0.8% of the first layer's HSE06 gap).", "notes": ["The defect may have further levels in its own layer's wider gap, since a charge whose orbital lies in the bands of monolayer WS₂ can't be kept on it here.", "At a level outside the gap of monolayer WS₂, one of the two charges would in time give its carrier to those bands. It stays at the defect here, since this thin cell's gap is wider or its own atoms hold it."], "conventions": "Edges, levels and orbitals count from each functional's own valence edge of monolayer WS₂, where that layer comes nearest to the defect. A formation energy has the Fermi level there, and exchanges atoms with bcc W and hcp Hf. A solid element has its r²SCAN structure, a dense k-mesh, and no spin unless it's Cr, Mn, Fe, Co or Ni. A hybrid's energy for a metal is a doubtful zero, as the program often warned there of an unstable state, and its search lowered Co and Ni by 0.1 to 0.3 eV an atom. Atoms keep their numbers in the clean stack. The near atoms' places count from the defect's centre, with z across the layers. Each is at its periodic image nearest that, so a bond may cross the cell's edge. An IAO charge is an atom's charge in our DFT code's intrinsic atomic orbitals. A distortion leaves out any shift of the whole sheet against the film.", "the_site_in_the_clean_stack_in_HSE06": {"atoms": [{"atom": "Hf86", "bonds_angstrom": ["O 1.923", "O 2.018", "O 2.062", "O 2.083", "O 2.087", "O 2.419"], "iao_charge": 1.51}]}, "band_edges_eV": {"HSE06": {"monolayer WS₂": {"valence": 0.0, "conduction": 2.07}, "amorphous HfO₂": {"valence": -1.3, "conduction": 4.26}}, "HISS": {"monolayer WS₂": {"valence": 0.0, "conduction": 2.15}, "amorphous HfO₂": {"valence": -1.75, "conduction": 4.61}}, "TASK": {"monolayer WS₂": {"valence": 0.0, "conduction": 1.78}, "amorphous HfO₂": {"valence": -0.75, "conduction": 4.57}}, "r²SCAN": {"monolayer WS₂": {"valence": 0.0, "conduction": 1.71}, "amorphous HfO₂": {"valence": -0.82, "conduction": 3.59}}}, "lowest held charges as the Fermi level rises through the gap of monolayer WS₂": {"HSE06": ["+2", "+1"], "HISS": ["+2", "+1"], "TASK": ["+2", "+1"], "r²SCAN": ["+2", "+1"]}, "charge_transition_levels": [{"charges": "+2/+1", "eV": {"HSE06": 1.62, "HISS": 1.52, "TASK": 1.74, "r²SCAN": 1.51}, "against monolayer WS₂": {"in the gap": ["HSE06", "HISS", "TASK", "r²SCAN"]}, "in_HSE06": {"both_charges_can_be_the_lowest": true, "from the edges of monolayer WS₂, eV": {"over_valence": 1.62, "under_conduction": 0.45}, "from the edges of amorphous HfO₂, eV": {"over_valence": 2.92, "under_conduction": 2.64}, "at the fixed atoms of charge +2": {"vertical_level_eV": 2.57, "relaxation_energy_eV": 0.95}, "at the fixed atoms of charge +1": {"vertical_level_eV": 0.57, "relaxation_energy_eV": 1.05}, "eV in a cell of twice the area": 1.61}}, {"charges": "+1/0", "eV": {"HSE06": 2.32, "HISS": 2.33, "TASK": 2.33, "r²SCAN": 2.1}, "against monolayer WS₂": {"over the conduction edge": ["HSE06", "HISS", "TASK", "r²SCAN"]}, "in_HSE06": {"both_charges_can_be_the_lowest": true, "mass_weighted_distortion_angstrom_root_u": 3.1, "from the edges of monolayer WS₂, eV": {"over_valence": 2.32, "under_conduction": -0.25}, "from the edges of amorphous HfO₂, eV": {"over_valence": 3.61, "under_conduction": 1.94}, "at the fixed atoms of charge 0": {"vertical_level_eV": 1.26, "relaxation_energy_eV": 1.05}, "eV in a cell of twice the area": 2.31}}], "U = E(q+1) + E(q−1) − 2E(q), in eV, by q": {"+1": {"HSE06": 0.7, "HISS": 0.81, "TASK": 0.59, "r²SCAN": 0.59}}, "charge_states": [{"charge": "+2", "formation_energy_eV": {"HSE06": 2.22, "HISS": 2.0, "r²SCAN": 2.36}, "in_HSE06": {"net_spin_moment_mu_B": 0, "atoms": [{"atom": "W199", "bonds_angstrom": {"O130": 1.759, "O129": 1.859, "O145": 1.877, "O118": 1.881, "O105": 1.975, "O116": 2.275}, "iao_charge": 2.05}], "new_bonds_angstrom": {"Hf52–O143": 2.47, "O105–W199": 1.97, "O116–W199": 2.27, "O118–W199": 1.88, "O129–W199": 1.86, "O130–W199": 1.76, "O145–W199": 1.88}, "largest_move_of_a_host_atom_angstrom": {"within 5 Å": 0.23, "beyond": 0.25}, "localised_orbitals": [{"eV": 2.32, "spin": "both", "filling": 0.0, "share_on_the_near_atoms": 0.92, "largest_shares": {"W199": 0.53}}, {"eV": 2.46, "spin": "both", "filling": 0.0, "share_on_the_near_atoms": 0.93, "largest_shares": {"W199": 0.53}}], "included_correction_for_periodic_images_eV": 0.15, "near_atoms_angstrom": {"W199": [-0.01, 0.03, 0.02], "O130": [0.49, 1.26, 1.18], "O129": [-0.77, 0.93, -1.41], "O118": [1.0, -1.42, 0.68], "O145": [-1.75, 0.09, 0.72], "O105": [1.64, 0.39, -1.0], "O116": [-0.94, -1.78, -0.99], "Hf83": [-2.88, 1.32, -0.55], "O141": [1.25, -2.09, -2.21], "Hf58": [0.53, -3.25, -0.48], "O106": [-0.47, -1.05, 3.12], "O102": [3.05, 0.72, 1.34], "Hf73": [1.92, 0.0, -2.96], "O171": [-2.53, -2.19, 1.28], "Hf50": [1.01, -2.36, 2.59], "Hf93": [3.1, 1.9, -0.39], "Hf55": [-2.42, -0.71, 2.67]}}, "change of HSE06's formation energy in a cell of twice the area, eV": 0.01}, {"charge": "+1", "formation_energy_eV": {"HSE06": 3.84, "HISS": 3.52, "r²SCAN": 3.87}, "in_HSE06": {"net_spin_moment_mu_B": 1, "atoms": [{"atom": "W199", "bonds_angstrom": {"O130": 1.761, "O129": 1.901, "O145": 1.974, "O118": 1.999, "O105": 2.005, "O116": 2.382}, "iao_charge": 1.83}], "new_bonds_angstrom": {"O105–W199": 2.01, "O116–W199": 2.38, "O118–W199": 2.0, "O129–W199": 1.9, "O130–W199": 1.76, "O145–W199": 1.97}, "largest_move_of_a_host_atom_angstrom": {"within 5 Å": 0.17, "beyond": 0.12}, "hirshfeld_spins": {"W199": 0.74}, "hyperfine_couplings_MHz": [{"atom": "W199", "isotope": "W-183", "isotropic": -82.6, "principal_values": [-143.7, -75.6, -28.5]}, {"atom": "Hf83", "isotope": "Hf-177", "isotropic": 25.1, "principal_values": [23.9, 24.8, 26.8]}, {"atom": "O118", "isotope": "O-17", "isotropic": -1.2, "principal_values": [-17.6, 6.3, 7.7]}, {"atom": "O145", "isotope": "O-17", "isotropic": 0.2, "principal_values": [-16.2, 8.1, 8.6]}], "localised_orbitals": [{"eV": 0.91, "spin": "up", "filling": 1.0, "share_on_the_near_atoms": 0.95, "largest_shares": {"W199": 0.57, "O118": 0.09}}], "included_correction_for_periodic_images_eV": 0.03, "near_atoms_angstrom": {"W199": [0.0, 0.09, 0.06], "O130": [0.46, 1.3, 1.25], "O129": [-0.85, 0.93, -1.42], "O118": [1.09, -1.46, 0.7], "O105": [1.69, 0.37, -0.98], "O145": [-1.87, 0.1, 0.7], "O116": [-0.97, -1.79, -1.05], "Hf83": [-2.89, 1.34, -0.57], "Hf58": [0.55, -3.15, -0.5], "O141": [1.25, -2.08, -2.24], "O106": [-0.47, -1.07, 3.11], "O102": [3.05, 0.7, 1.36], "Hf73": [1.92, 0.01, -2.94], "O171": [-2.5, -2.25, 1.24], "Hf55": [-2.4, -0.72, 2.61], "Hf93": [3.08, 1.88, -0.38], "Hf50": [0.99, -2.39, 2.55]}}, "change of HSE06's formation energy in a cell of twice the area, eV": 0.01}, {"charge": "0", "formation_energy_eV": {"HSE06": 6.15, "HISS": 5.85, "r²SCAN": 5.97}, "in_HSE06": {"net_spin_moment_mu_B": 2, "atoms": [{"atom": "W199", "bonds_angstrom": {"O130": 1.871, "O129": 1.938, "O118": 2.03, "O145": 2.063, "O105": 2.07, "O116": 2.306}, "iao_charge": 1.58}], "new_bonds_angstrom": {"O105–W199": 2.07, "O116–W199": 2.31, "O118–W199": 2.03, "O129–W199": 1.94, "O130–W199": 1.87, "O145–W199": 2.06}, "largest_move_of_a_host_atom_angstrom": {"within 5 Å": 0.15, "beyond": 0.04}, "hirshfeld_spins": {"W199": 1.47}, "hyperfine_couplings_MHz": [{"atom": "W199", "isotope": "W-183", "isotropic": -92.8, "principal_values": [-111.6, -105.4, -61.6]}, {"atom": "O130", "isotope": "O-17", "isotropic": -0.3, "principal_values": [-10.7, 3.5, 6.5]}, {"atom": "O145", "isotope": "O-17", "isotropic": 1.1, "principal_values": [-2.2, -1.2, 6.8]}, {"atom": "O129", "isotope": "O-17", "isotropic": 0.7, "principal_values": [-6.3, 2.8, 5.5]}], "localised_orbitals": [{"eV": 1.51, "spin": "up", "filling": 1.0, "share_on_the_near_atoms": 0.94, "largest_shares": {"W199": 0.6}}, {"eV": 1.61, "spin": "up", "filling": 1.0, "share_on_the_near_atoms": 0.94, "largest_shares": {"W199": 0.58, "O130": 0.09}}], "included_correction_for_periodic_images_eV": 0.0, "near_atoms_angstrom": {"W199": [0.0, 0.0, 0.0], "O130": [0.57, 1.37, 1.15], "O129": [-0.88, 0.95, -1.44], "O118": [1.16, -1.52, 0.68], "O145": [-1.94, 0.09, 0.68], "O105": [1.8, 0.37, -0.96], "O116": [-0.96, -1.82, -1.04], "Hf83": [-2.87, 1.35, -0.58], "Hf58": [0.58, -3.16, -0.5], "O141": [1.26, -2.09, -2.24], "O106": [-0.48, -1.08, 3.11], "Hf73": [1.92, 0.04, -2.91], "O102": [3.15, 0.74, 1.42], "Hf55": [-2.39, -0.7, 2.57], "O171": [-2.51, -2.27, 1.23], "Hf93": [3.06, 1.88, -0.35], "Hf50": [0.99, -2.38, 2.54]}}, "change of HSE06's formation energy in a cell of twice the area, eV": 0.0}], "to_add_to_HSE06's_formation_energies_eV": {"with W from monolayer WS₂ that is in equilibrium with the element S": 2.72, "with Hf from amorphous HfO₂ that is in equilibrium with the element O": -10.51}, "charges_tried_and_not_held": {"HSE06": {"−1": "an electron lay in the stack's own empty states, wholly or in part"}, "r²SCAN": {"−1": "an electron lay in the stack's own empty states, wholly or in part"}}, "agreement_of_the_functionals": {"formation_energies_of_one_sign": "3 of 3"}, "run_times": ["r²SCAN relaxation in our DFT code (198 atoms): 143 s on 16 vCPUs (AMD EPYC).", "search of the defect's forms with the learned potential PET-MAD, 2 runs (198 atoms): 163 to 205 s each on 16 vCPUs (AMD EPYC, Intel Xeon).", "r²SCAN single point with a search for lower states in our DFT code (198 atoms): 217 s on 16 vCPUs (AMD EPYC).", "r²SCAN rough single points on the proposed forms in our DFT code, 2 runs (198 atoms): 226 to 254 s each on 16 vCPUs (AMD EPYC 9755, Intel Xeon 6975P-C).", "r²SCAN relaxation in our DFT code, 15 runs (198 atoms): 15 to 46 s each on one H100.", "relaxations with a learned potential, and not DFT, 6 runs (198 atoms): 7 to 16 s each on one shared H100.", "r²SCAN single point with a search for lower states in our DFT code, 3 runs (198 atoms): 17 to 34 s each on one H100.", "HSE06 relaxation in our DFT code (198 atoms): 1,190 s on 16 vCPUs (AMD EPYC).", "HSE06 single point with a search for lower states in our DFT code (198 atoms): 57 s on one H200.", "HSE06 relaxation in our DFT code, 7 runs (198 to 396 atoms): 31 to 131 s each on one H100.", "HSE06 single point with a search for lower states in our DFT code, 6 runs (198 atoms): 55 to 234 s each on one H100.", "HISS single point with a search for lower states in our DFT code, 4 runs (198 atoms): 76 to 131 s each on one H100.", "TASK single point with a search for lower states in our DFT code, 3 runs (198 atoms): 21 to 31 s each on one H100.", "TASK single point with a search for lower states in our DFT code (198 atoms): 602 s on 16 vCPUs (AMD EPYC).", "HSE06 relaxation in our DFT code (396 atoms): 54 s on one H200."]}